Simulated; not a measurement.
{"material": "amorphous SiO₂/largely crystalline HfO₂ with an oxide layer of 75% W and 25% Lu", "family": "dipole layers between amorphous silica and largely crystalline hafnia", "design": {"dopant": "Lu", "codopant": "W", "share": 75}, "added_cations_1e14_per_cm2": {"Lu": 1.81, "W": 5.44}, "method": "Learned potentials made this structure. NEP89 quenched the two films, and PET-MAD relaxed them, and then, with every mass set to 25 u, melted the middle of the stack at 5000 K, held it at 3200 K for 4.5 ps, cooled it to 1400 K in 9 ps and then to 100 K, and relaxed it. r²SCAN at 500 eV (PAW, Γ point, dipole correction) then relaxed it for up to 12 steps, towards 0.12 eV/Å. Atoms tagged 0 stayed where the potentials put them, and those tagged 2 moved as one body. The undoped stacks' and crystalline oxides' values were calculated beforehand in the DFT code, with the same PAW files. A threshold shift is the vacuum step of a blank, which is the same stack with a layer of HfO₂, less this stack's.", "check_against_measurements": "This method missed its check: for six elements, differences between mean shifts were 0.32 V off, where 0.25 was allowed and predicting no change gives 0.44. That supports a large change's direction, and not its size. The other quantities are unchecked. No measured shift was compared for Lu. No measured shift was compared for W.", "limits": "There is no silicon channel, gate metal or fixed charge, and the layer was put at the interface by hand. The potentials have no explicit long-range electrostatics. PET-MAD's energies favour large dipoles more than r²SCAN's do, so it probably exaggerates differences between layers. The slab's free faces can set its gap. The melt's height is fixed by an assumed volume for each oxide, which the added thickness mostly repeats.", "note": "This is one small glass. Its step scatters from glass to glass by 0.6 to 1.2 V, depending on the layer, so only the mean of many is a prediction. A state's shares are as the DFT code divides it among the atoms, and another division would give other shares.", "zero_of_the_shifts": "The blank only adds HfO₂ to HfO₂, which should shift nothing, yet its vacuum step lies 0.26 ± 0.05 V from that of the stack with no layer, for an unknown cause. So the zero of these shifts is unsure by about that much, and those from the blank were mostly more negative than the measured ones. This layer's mean shift is negative from the blank and positive from the stack with no layer, so the calculation doesn't show which way it moves a threshold.", "threshold_shift_of_all_cells_V": {"mean": -0.038, "standard_error": 0.074, "cells": 126, "mean_from_the_stack_with_no_layer": 0.243}, "r2SCAN": {"vacuum_step_hafnia_less_silica_eV": -2.189, "slab_gap_eV": 2.738, "highest_filled_state_shares": {"Si": 0.0, "O": 0.93, "Hf": 0.04, "W": 0.01, "Lu": 0.02}, "lowest_empty_state_shares": {"Si": 0.01, "O": 0.39, "Hf": 0.02, "W": 0.58, "Lu": 0.0}, "threshold_shift_V": -0.116, "largest_force_left_eV_per_angstrom": 0.08, "dopants": {"Lu": {"effective_coordination_number": 6.13, "oxygen_bond_angstrom": 2.258, "share_of_its_oxygens_on_Si": 0.15, "share_of_its_oxygens_on_Hf": 0.85}, "W": {"effective_coordination_number": 4.7, "oxygen_bond_angstrom": 1.848, "share_of_its_oxygens_on_Si": 0.33, "share_of_its_oxygens_on_Hf": 0.53}}, "Si_O_Si_bridges": 41, "oxygens_on_one_Si": 14, "O_O_bonds": 0}, "structure_from_the_learned_potentials": {"cell_angstrom": [10.5, 10.5, 30.0], "elements": "Si O Si Si Si O O Si O O Si O O O O O Si O Si O O O O Si O Si Si O O O O Si O O O Si Si Si O O O Si Si Si Si O Si O O O O O O Si O O Si O O O O O O O O O Si O O Si O O Hf Hf O O O O Hf O Hf O O O O O O O Hf O O O O Hf Hf O O O Hf Hf O O Hf Hf O O O Hf O O O O O O O Hf Hf O Hf O O O O O O O O Hf O Hf O Hf Hf O O Hf O Hf O Hf O Hf Hf O O W O Lu W O O O O W O O O W O O O O O W O W O O O Lu O O O", "tags": "00010100000110000111010101100011010000111011011010101100001101001110101121222121112211121121222212212221221122112221221111221112121121122122111111111111111111111111111111111", "positions_angstrom": [[4.517, 4.554, 6.041], [3.075, 4.313, 6.734], [4.161, 9.939, 6.058], [8.332, 7.354, 12.027], [8.043, 7.101, 6.124], [4.132, 0.857, 10.121], [4.951, 3.144, 5.385], [3.866, 0.668, 8.539], [1.1, 3.578, 8.401], [8.564, 9.489, 8.49], [5.426, 1.963, 6.402], [9.281, 0.588, 10.469], [7.094, 3.334, 10.157], [9.339, 2.092, 8.129], [1.422, 2.11, 6.294], [8.844, 5.83, 5.527], [1.598, 0.598, 6.875], [4.709, 7.135, 11.612], [0.684, 2.315, 13.815], [8.176, 8.801, 11.215], [9.036, 8.365, 6.186], [7.567, 4.082, 17.746], [6.899, 2.22, 6.967], [3.44, 3.342, 16.104], [2.257, 0.732, 8.353], [5.756, 6.075, 10.984], [9.121, 9.535, 10.061], [7.51, 6.721, 7.622], [4.508, 1.939, 7.756], [8.569, 0.456, 6.233], [3.267, 0.3, 12.513], [0.66, 8.117, 11.571], [5.689, 4.797, 7.148], [7.856, 6.984, 13.574], [2.621, 10.382, 5.839], [6.006, 6.187, 7.92], [9.541, 4.578, 6.243], [8.461, 1.982, 6.748], [2.013, 7.239, 11.32], [5.539, 6.037, 9.414], [0.089, 8.821, 10.205], [9.264, 9.726, 7.022], [2.982, 3.873, 13.17], [3.973, 1.423, 11.634], [1.624, 3.633, 6.848], [0.165, 1.685, 12.432], [9.533, 1.927, 11.312], [5.227, 0.574, 5.587], [7.329, 6.402, 11.178], [0.638, 4.596, 5.984], [3.222, 7.992, 13.551], [5.017, 7.252, 7.2], [3.261, 2.863, 11.912], [3.261, 6.926, 12.316], [9.304, 4.631, 7.876], [4.519, 5.859, 5.05], [5.155, 7.275, 5.573], [0.322, 10.137, 7.067], [3.167, 5.43, 12.867], [1.086, 9.218, 12.688], [6.736, 7.377, 5.189], [10.191, 4.578, 17.464], [4.384, 8.617, 5.152], [4.37, 9.854, 7.698], [9.939, 7.111, 12.029], [9.892, 3.214, 10.363], [7.297, 5.602, 14.287], [8.979, 3.137, 5.726], [3.833, 3.47, 14.511], [10.008, 3.449, 8.762], [1.415, 3.7, 13.489], [8.029, 2.037, 16.397], [3.67, 2.896, 23.43], [1.986, 6.519, 20.754], [8.913, 1.485, 22.944], [3.672, 1.524, 24.904], [1.923, 4.014, 23.127], [3.724, 2.704, 21.234], [0.171, 2.9, 23.425], [0.443, 5.24, 20.878], [5.391, 1.313, 20.735], [3.685, 5.356, 21.0], [5.419, 1.486, 22.944], [3.668, 6.784, 24.875], [1.622, 10.327, 19.734], [2.14, 7.895, 19.294], [6.928, 0.072, 21.064], [1.925, 9.271, 23.116], [5.402, 6.732, 20.802], [5.684, 8.353, 19.476], [7.171, 4.345, 24.948], [0.141, 7.87, 21.032], [3.667, 4.342, 24.95], [0.174, 8.154, 23.396], [5.419, 5.492, 24.514], [8.919, 4.011, 23.133], [0.378, 7.12, 17.72], [3.676, 9.58, 24.934], [8.924, 0.23, 24.522], [0.267, 8.764, 19.068], [5.418, 4.012, 23.138], [0.173, 4.344, 24.942], [7.173, 8.151, 23.4], [4.947, 6.263, 16.805], [0.17, 6.784, 24.868], [5.416, 6.739, 22.922], [5.255, 8.414, 16.96], [0.452, 3.857, 19.383], [5.428, 9.269, 23.119], [1.923, 6.744, 22.918], [10.312, 2.131, 17.534], [6.808, 5.24, 20.397], [7.168, 1.526, 24.905], [0.175, 9.582, 24.934], [0.173, 1.525, 24.895], [8.569, 1.056, 20.967], [3.675, 8.152, 23.397], [7.168, 6.784, 24.876], [4.673, 10.416, 16.855], [3.728, 7.954, 21.237], [7.164, 2.68, 21.302], [4.391, 4.229, 17.093], [8.915, 6.74, 22.918], [7.177, 9.581, 24.939], [8.566, 8.004, 19.032], [5.498, 2.995, 19.362], [9.471, 10.38, 19.662], [1.922, 5.492, 24.506], [4.8, 5.951, 18.849], [7.168, 2.898, 23.431], [0.183, 2.352, 21.049], [8.92, 0.66, 17.803], [8.92, 5.492, 24.508], [3.726, 0.167, 21.142], [8.227, 2.237, 12.225], [5.426, 0.23, 24.523], [1.926, 1.488, 22.942], [3.764, 4.172, 19.368], [8.923, 9.269, 23.116], [1.926, 0.23, 24.52], [1.564, 9.383, 15.359], [2.064, 1.453, 20.84], [3.521, 9.38, 19.613], [8.011, 1.912, 19.169], [7.014, 6.702, 17.398], [1.272, 5.872, 16.717], [5.394, 4.623, 11.609], [1.52, 0.701, 16.709], [7.276, 3.719, 19.454], [10.039, 2.834, 14.904], [8.994, 4.255, 19.9], [1.99, 5.198, 18.912], [2.998, 9.835, 17.577], [6.958, 8.286, 18.169], [8.365, 4.88, 15.38], [2.956, 6.56, 16.492], [10.395, 9.904, 17.361], [9.095, 3.493, 16.328], [5.527, 1.805, 12.084], [7.3, 9.899, 17.329], [1.958, 3.977, 16.367], [0.572, 6.117, 15.193], [1.562, 1.2, 14.568], [6.675, 3.216, 11.806], [4.969, 0.332, 18.893], [2.536, 9.68, 13.933], [4.046, 10.143, 14.927], [3.561, 1.779, 16.589], [7.276, 4.387, 13.213], [8.897, 6.413, 20.803], [7.16, 7.597, 21.388], [2.172, 2.688, 19.223], [5.927, 5.869, 15.079]]}, "structure_after_r2SCAN": {"cell_angstrom": [10.5, 10.5, 30.0], "elements": "Si O Si Si Si O O Si O O Si O O O O O Si O Si O O O O Si O Si Si O O O O Si O O O Si Si Si O O O Si Si Si Si O Si O O O O O O Si O O Si O O O O O O O O O Si O O Si O O Hf Hf O O O O Hf O Hf O O O O O O O Hf O O O O Hf Hf O O O Hf Hf O O Hf Hf O O O Hf O O O O O O O Hf Hf O Hf O O O O O O O O Hf O Hf O Hf Hf O O Hf O Hf O Hf O Hf Hf O O W O Lu W O O O O W O O O W O O O O O W O W O O O Lu O O O", "tags": "00010100000110000111010101100011010000111011011010101100001101001110101121222121112211121121222212212221221122112221221111221112121121122122111111111111111111111111111111111", "positions_angstrom": [[4.517, 4.554, 6.041], [3.075, 4.313, 6.734], [4.161, 9.939, 6.058], [8.448, 7.396, 11.947], [8.043, 7.101, 6.124], [4.21, 0.855, 10.098], [4.951, 3.144, 5.385], [3.866, 0.668, 8.539], [1.1, 3.578, 8.401], [8.564, 9.489, 8.49], [5.426, 1.963, 6.402], [9.242, 0.653, 10.42], [7.087, 3.343, 10.141], [9.339, 2.092, 8.129], [1.422, 2.11, 6.294], [8.844, 5.83, 5.527], [1.598, 0.598, 6.875], [4.84, 7.243, 11.566], [0.756, 2.403, 13.678], [8.252, 8.856, 11.199], [9.036, 8.365, 6.186], [7.658, 4.114, 17.552], [6.899, 2.22, 6.967], [3.535, 3.428, 15.88], [2.257, 0.732, 8.353], [5.853, 6.134, 10.97], [9.15, 9.598, 10.029], [7.51, 6.721, 7.622], [4.508, 1.939, 7.756], [8.569, 0.456, 6.233], [3.218, 0.45, 12.429], [0.74, 8.211, 11.464], [5.689, 4.797, 7.148], [7.988, 7.072, 13.497], [2.621, 10.382, 5.839], [6.006, 6.187, 7.92], [9.541, 4.578, 6.243], [8.461, 1.982, 6.748], [2.139, 7.433, 11.16], [5.566, 6.025, 9.419], [0.147, 8.95, 10.137], [9.264, 9.726, 7.022], [3.04, 3.99, 12.952], [4.008, 1.521, 11.558], [1.624, 3.633, 6.848], [0.21, 1.7, 12.345], [9.53, 1.959, 11.286], [5.227, 0.574, 5.587], [7.435, 6.445, 11.105], [0.638, 4.596, 5.984], [3.288, 8.095, 13.435], [5.017, 7.252, 7.2], [3.322, 2.992, 11.685], [3.35, 7.062, 12.178], [9.304, 4.631, 7.876], [4.519, 5.859, 5.05], [5.155, 7.275, 5.573], [0.322, 10.137, 7.067], [3.174, 5.553, 12.664], [1.101, 9.28, 12.635], [6.736, 7.377, 5.189], [10.294, 4.652, 17.281], [4.384, 8.617, 5.152], [4.37, 9.854, 7.698], [10.055, 7.149, 11.886], [9.865, 3.265, 10.361], [7.406, 5.684, 14.166], [8.979, 3.137, 5.726], [3.905, 3.579, 14.287], [10.008, 3.449, 8.762], [1.484, 3.767, 13.286], [8.143, 2.082, 16.174], [3.758, 2.918, 23.206], [2.079, 6.561, 20.519], [9.002, 1.508, 22.72], [3.761, 1.546, 24.68], [2.011, 4.036, 22.903], [3.809, 2.737, 21.009], [0.26, 2.922, 23.201], [0.534, 5.284, 20.662], [5.48, 1.354, 20.517], [3.773, 5.388, 20.774], [5.507, 1.508, 22.72], [3.756, 6.806, 24.651], [1.712, 10.375, 19.516], [2.243, 7.953, 19.068], [7.014, 0.116, 20.874], [2.014, 9.293, 22.892], [5.486, 6.776, 20.578], [5.783, 8.402, 19.266], [7.259, 4.367, 24.724], [0.232, 7.911, 20.802], [3.756, 4.364, 24.726], [0.262, 8.176, 23.172], [5.507, 5.514, 24.29], [9.007, 4.033, 22.909], [0.458, 7.178, 17.519], [3.765, 9.602, 24.71], [9.012, 0.252, 24.298], [0.366, 8.823, 18.844], [5.507, 4.034, 22.914], [0.261, 4.367, 24.718], [7.262, 8.173, 23.176], [5.009, 6.354, 16.593], [0.258, 6.806, 24.644], [5.504, 6.761, 22.698], [5.329, 8.486, 16.762], [0.545, 3.891, 19.168], [5.516, 9.291, 22.895], [2.011, 6.766, 22.694], [10.368, 2.232, 17.391], [6.888, 5.286, 20.173], [7.256, 1.548, 24.681], [0.263, 9.604, 24.71], [0.261, 1.547, 24.671], [8.653, 1.078, 20.747], [3.763, 8.174, 23.173], [7.256, 6.807, 24.652], [4.806, 10.507, 16.64], [3.816, 7.991, 21.015], [7.25, 2.724, 21.088], [4.485, 4.312, 16.872], [9.003, 6.763, 22.694], [7.266, 9.603, 24.715], [8.646, 8.056, 18.809], [5.59, 3.055, 19.141], [9.551, 10.409, 19.451], [2.01, 5.514, 24.282], [4.87, 6.019, 18.635], [7.256, 2.92, 23.207], [0.281, 2.391, 20.834], [9.0, 0.713, 17.584], [9.009, 5.514, 24.284], [3.819, 0.205, 20.922], [8.245, 2.247, 12.234], [5.514, 0.252, 24.299], [2.015, 1.51, 22.718], [3.85, 4.227, 19.13], [9.011, 9.291, 22.892], [2.014, 0.252, 24.296], [1.666, 9.481, 15.284], [2.155, 1.491, 20.616], [3.632, 9.427, 19.392], [8.073, 1.935, 18.958], [7.075, 6.76, 17.191], [1.346, 5.929, 16.511], [5.489, 4.71, 11.66], [1.644, 0.833, 16.613], [7.364, 3.754, 19.266], [10.106, 2.983, 14.721], [9.086, 4.276, 19.703], [2.077, 5.246, 18.698], [3.132, 9.944, 17.394], [7.047, 8.346, 17.954], [8.456, 5.018, 15.289], [3.02, 6.624, 16.289], [10.499, 10.001, 17.172], [9.166, 3.578, 16.163], [5.531, 1.876, 12.108], [7.383, 9.964, 17.105], [2.046, 4.032, 16.173], [0.654, 6.178, 14.985], [1.602, 1.304, 14.486], [6.722, 3.256, 11.798], [5.1, 0.39, 18.698], [2.573, 9.77, 13.825], [4.125, 10.234, 14.762], [3.696, 1.878, 16.38], [7.463, 4.459, 13.113], [8.991, 6.46, 20.577], [7.247, 7.629, 21.165], [2.262, 2.712, 18.984], [5.992, 5.943, 14.881]]}, "run_times": ["melt and quench of 2 cells with the learned potential PET-MAD, 64 runs (173 atoms): 2,756 to 6,761 s each on 4 vCPUs (AMD EPYC, Intel Xeon).", "r²SCAN relaxation, 127 runs (173 atoms): 136 to 1,190 s each on 16 vCPUs (AMD EPYC, Intel Xeon).", "HSE06 single point, 4 runs (173 atoms): 491 to 932 s each on 16 vCPUs (AMD EPYC, Intel Xeon)."]}